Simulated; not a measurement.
{"formula": "Co20Al3B6", "space_group": "Fm-3m", "property": "lattice thermal conductivity", "of": {"temperature_K": 600}, "method": {"name": "the phonons' Boltzmann equation with three-phonon, four-phonon and isotope scattering but none by electrons or spins, and wave-like tunnelling between branches, on forces from r²SCAN", "program": "The DFT code, phono3py 4.13 and FourPhonon 1.3, with our own scripts for the force constants", "known_error": "In our test on six metals, against the lattice's part in published calculations that have the electrons' scattering, three came within 15% and three were about 2 to 4 times too high, and four carbides and nitrides that we checked for their high values were 4 to 9 times too high."}, "notes": ["The crystal is taken as perfectly ordered, and any mixing of its elements on one kind of site, as in a solid solution, would usually lower the conductivity, and greatly if their masses differ widely.", "The conductivity is a mean over directions, for the perfect lattice as it is at 0 K, whether or not that survives to this temperature.", "The force constants were fitted to the forces in 28 randomly displaced supercells, without the long-range forces of Born charges, which need a gap.", "The forces are those of the ferromagnetic state that was calculated, at 0 K. Heat that the spins carry is left out, and so is their scattering of phonons. That scattering would lower the lattice's part, above all where the spins are disordered.", "In r²SCAN the crystal has no gap, or one of under 0.1 eV. Heat that electrons carry, which is most of a good metal's, is left out, and so is their scattering of phonons. In our test, InAs, InSb and black phosphorus, whose calculated gaps are under 0.1 eV, came within 13% of their measured conductivities. Cu, TiC and θ-TaN came within 15% of the lattice's part in published calculations that have that scattering, but W was 4 times as high. Al was about 2 to 3.5 times as high as published even without it. TiN, HfN, TaC and NbC, which were checked for their high values, were 4 to 9 times as high as published lattice parts.", "The strongest bonds set the cubic forces' share, which says little of a loosely held atom.", "The carriers' medians are weighted by the heat that each mode carries, and that of the free path needn't be the product of the other two. These medians follow whichever modes still carry the heat, so more scattering can raise them.", "Branches are counted from the lowest at each wavevector.", "The phonons' mesh has 125 wavevectors, and a listed mode's share of the heat is that of all its equivalent wavevectors together. The modes nearest Γ also stand for the longer waves that the mesh misses, so their shares, and those of the lowest frequencies, depend on the mesh.", "Tunnelling between branches is in the conductivity, and is left out of the shares of the heat and of the medians.", "The grains' walls are taken to scatter every phonon.", "An element's sites are numbered in the order in which the structure lists them.", "The heat capacity and the diffusivity too are the vibrations' alone.", "The supercells' electrons are smeared by 0.2 eV, which weakens any anomaly that comes from the Fermi surface.", "Wavevectors q are in the reciprocal axes of the conventional cell.", "The remaining notes are on the crystal's structure and ground state.", "r²SCAN puts the magnetic metals Cr, Fe and Co too low in energy beside many of their compounds, so one that has been made can seem unstable, most of all where that element is among its competing phases.", "r²SCAN can give a metal moments that are too large, or that the real one lacks, and can choose the wrong order."], "structure": {"cell": {"a": 10.398}, "sites": [["Co", "32f", 0.3824, 0.3824, 0.3824], ["Co", "48h", 0, 0.1719, 0.1719], ["Al", "4a", 0, 0, 0], ["Al", "8c", 0.25, 0.25, 0.25], ["B", "24e", 0.2757, 0, 0]], "relaxed_in": "r²SCAN", "starting_structure": "a calculated one from the Materials Project"}, "values": {"conductivity_W_per_m_K": 4.4, "isotopically_pure_conductivity_W_per_m_K": 4.4, "conductivity_in_100_nm_grains_W_per_m_K": 3.5, "frequency_below_which_heat_is_carried_in_100_nm_grains_cm-1": {"50%": 86, "90%": 187}, "percent_of_heat_by_the_lowest_three_branches_in_100_nm_grains": 56, "lattice_thermal_diffusivity_mm2_per_s": 1.1, "isochoric_heat_capacity_MJ_per_m3_K": 4.07, "heat_carriers": {"median_free_path_nm": 18, "median_speed_km_per_s": 3.4, "median_lifetime_ps": 4.1, "percent_of_heat_capacity_that_carries_half_the_heat": 0.71}, "frequency_below_which_heat_is_carried_cm-1": {"50%": 80, "90%": 170}, "percent_of_heat_by_frequency_cm-1": {"0 to 50": 16, "50 to 75": 20, "75 to 100": 25, "100 to 125": 10, "125 to 150": 13, "150 to 175": 6, "175 to 200": 3, "200 to 225": 2, "over 225": 5}, "percent_of_heat_by_branch": {"1": 24, "2": 20, "3": 19, "4": 2, "5": 6, "6": 0, "7 to 87": 30}, "modes_that_carry_the_most_heat": [{"branch": 3, "at": "q = (1/5, 1/5, 1/5)", "equivalent_wavevectors": 8, "frequency_cm-1": 78, "speed_km_per_s": 6.7, "lifetime_ps": 4.6, "percent_of_heat": 9.1}, {"branch": 3, "at": "q = (2/5, 0, 0)", "equivalent_wavevectors": 6, "frequency_cm-1": 83, "speed_km_per_s": 6.0, "lifetime_ps": 7.3, "percent_of_heat": 8.3}, {"branch": 1, "at": "q = (1/5, 1/5, 1/5)", "equivalent_wavevectors": 8, "frequency_cm-1": 39, "speed_km_per_s": 3.4, "lifetime_ps": 16, "percent_of_heat": 8.0}, {"branch": 2, "at": "q = (1/5, 1/5, 1/5)", "equivalent_wavevectors": 8, "frequency_cm-1": 39, "speed_km_per_s": 3.4, "lifetime_ps": 16, "percent_of_heat": 8.0}, {"branch": 8, "at": "q = (3/5, 1/5, 1/5)", "equivalent_wavevectors": 24, "frequency_cm-1": 135, "speed_km_per_s": 4.4, "lifetime_ps": 4.1, "percent_of_heat": 7.4}, {"branch": 1, "at": "q = (2/5, 0, 0)", "equivalent_wavevectors": 6, "frequency_cm-1": 50, "speed_km_per_s": 3.8, "lifetime_ps": 10, "percent_of_heat": 4.7}, {"branch": 2, "at": "q = (2/5, 0, 0)", "equivalent_wavevectors": 6, "frequency_cm-1": 50, "speed_km_per_s": 3.8, "lifetime_ps": 10, "percent_of_heat": 4.7}, {"branch": 5, "at": "q = (2/5, 2/5, 0)", "equivalent_wavevectors": 12, "frequency_cm-1": 119, "speed_km_per_s": 4.8, "lifetime_ps": 3.9, "percent_of_heat": 4.5}], "heat_capacity_weighted_anharmonic_linewidth_percent_of_frequency": 2.2, "cubic_forces_at_classical_thermal_displacements_percent_of_harmonic": 23, "four_phonon_percent_of_heat_carrying_phonons_scattering": 7, "tunnelling_percent_of_conductivity": 11}, "ground_state": {"method": "r²SCAN", "program": "dft", "energy_above_hull_meV_per_atom": 34, "magnetic_order": "ferromagnetic"}, "notes_on_the_results": {"notes": ["The conductivity would be 7% higher without four-phonon scattering, and unchanged in the relaxation-time approximation.", "Our own correction for the longest sound waves, which phono3py's mesh samples poorly, gives 18% of the conductivity.", "Tunnelling isn't calculated again for the mean values without four-phonon scattering, with one isotope of each element and in grains, but is held at 0.49 W/(m K).", "By the fitted force constants, the lowest optical mode at Γ is 129 cm⁻¹, with 73% of its kinetic energy on Co (73% on Co1) and 27% on Al (27% on Al2); and the lowest mode of the waves that double the cell, at L, is 87 cm⁻¹, moving the atoms mostly across the wavevector, with 88% of its kinetic energy on Co (47% on Co1 and 41% on Co2).", "A separate calculation of its harmonic spectrum, by frozen waves, found no imaginary mode at its own wavevectors."]}, "run_times": {"this_property": ["Drawing of randomly displaced supercells: 2 s on 4 vCPUs (AMD EPYC).", "r²SCAN single point, 30 runs (spin-polarised): from 4.0 min (87 atoms, 32 k-points) to 14 min (145 atoms, 16 k-points) on 16 vCPUs (AMD EPYC), summing to 3.1 h.", "r²SCAN single point, 2 runs (145 atoms, 50 k-points, spin-polarised): 8.3 to 9.4 min each on 32 vCPUs (AMD EPYC).", "phono3py and FourPhonon, phonon Boltzmann transport with three-phonon scattering and randomly sampled four-phonon processes, after a fit of force constants to given forces (29 atoms, 125 three-phonon q-points): 66 s on 16 vCPUs (AMD EPYC).", "Together these used 59 vCPU-hours."]}}